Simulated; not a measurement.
{"formula": "SrMg11Rh", "space_group": "C2/m", "property": "orbital make-up of the electronic states", "method": {"name": "r²SCAN, with Löwdin's projections of the states", "program": "our DFT code", "known_error": "In our tests on 61 crystals, our DFT code and VASP agreed within 0.05 eV on a centre and 1 point on a share nine times in ten, but another choice of orbitals often changes a share by 10 to 60% of itself, and typically moves a centre by 0.1 eV, or by 0.3 for an early metal's d and 0.7 for a metal's p."}, "notes": ["Our DFT code projects the states on free atoms' orbitals, made orthogonal by Löwdin's method, and our own script averages over energy, so counts and shares are approximate.", "A shell's centre is the mean energy of the middle 80% of its filled states, over all its element's atoms, and its marks are the means around their 10% and 90% points. Its count includes its share of the bonds, so a formally empty shell has one too.", "Energies are from the Fermi level, and states are counted down to −12 eV. A shell may have gaps between its marks, so its centre is a mean and needn't be a level. Weight in a distant band can pull a mark far out, and the centre too.", "Densities of states are of both spins, and are converged to about 5%, except beside narrow peaks and in dips. Those at the Fermi level are averaged over about 0.1 eV, so beside a steep edge they take in its tail.", "The empty d shell of Sr is projected on for the shares, and not for the counts.", "The d shell of Sr is wide enough to take in part of the neighbours' states, so its weight at the Fermi level can be too high."], "caution": "Some of these results are doubtful; see the notes after them.", "values": {"filled_shells": {"Rh 4d": {"electrons_per_atom": 9.0, "centre_eV": -1.99, "lower_mark_eV": -2.9, "upper_mark_eV": -1.0}}, "states_at_the_fermi_level_per_eV_per_atom": 0.53, "mean_states_per_eV_per_atom_in_ranges_from_the_fermi_level": {"−1.5 to 0 eV": 0.49, "−0.3 to 0 eV": 0.46, "0 to 0.3 eV": 0.53, "0 to 1.5 eV": 0.39}, "shares_at_the_fermi_level_percent": {"Sr 4d": 21, "Rh 4d": 8, "the rest": 70}, "states_at_the_fermi_level_per_eV_per_atom_of_its_element": {"Sr 4d": 1.48, "Rh 4d": 0.58}}, "structure": {"cell": {"a": 5.741, "b": 14.321, "c": 7.8, "beta": 110.7}, "sites": [["Sr", "2a", 0, 0, 0], ["Mg", "2c", 0, 0, 0.5], ["Mg", "4e", 0.25, 0.25, 0], ["Mg", "8j", 0.0967, 0.3951, 0.2306], ["Mg", "8j", 0.1983, 0.1684, 0.364], ["Rh", "2d", 0, 0.5, 0.5]], "relaxed_in": "r²SCAN", "starting_structure": "a calculated one from the Alexandria database"}, "ground_state": {"method": "r²SCAN", "program": "our DFT code", "energy_above_hull_meV_per_atom": 42, "magnetic_order": "none"}, "notes_on_the_results": {"notes": ["Within 1.5 eV of the Fermi level the density of states, per eV and atom and averaged over about 0.1 eV, is highest (0.64) at the lower end of that range. Within 1.5 eV of the Fermi level it is lowest (0.31) at +1.05 eV.", "The rest of the states lies in shells that aren't named, such as most elements' outer s, or in no orbital, as between the atoms. At the Fermi level it is so large that the named shells are a poor description. Most metals' empty p shells aren't projected on, so their neighbours' counts and shares take in part of that weight."]}, "run_times": {"this_property": ["Our DFT code, r²SCAN single point with density of states, 2 runs (13 atoms, 245 k-points, 1,521-point k-mesh for the density of states): 54 to 84 s each on 16 vCPUs (AMD EPYC).", "Of these, the runs added for the analysis of the shells (methods run: r²SCAN) used 22 vCPU-minutes.", "Of these, the runs added for the analysis of the Fermi level (methods run: r²SCAN) used 14 vCPU-minutes.", "A calculation may also rest on runs that weren't added for it."]}}